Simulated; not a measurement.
{"formula": "HfAu3", "space_group": "Pmmn", "property": "relaxed structure and ground state", "method": {"name": "revPBE", "program": "dft", "in_general": "The crystal is relaxed with density functional theory in a plane-wave PAW code, using revPBE, a GGA functional, with spin. DFT starts from a learned potential's guess (PET-MAD or PET-OMat) where that lies near the starting structure, and from the starting structure too where the guess goes far. A few collinear magnetic orders are tried wherever a moment survives, and the relaxation keeps the starting symmetry unless such an order lowers it. All this is at 0 K, for perfectly ordered crystals, without zero-point energy, spin–orbit coupling, a Hubbard U or long-range dispersion forces."}, "structure": {"origin_choice": 2, "cell": {"a": 4.887, "b": 6.145, "c": 4.981}, "sites": [["Hf", "2a", 0.25, 0.25, 0.1612], ["Au", "2b", 0.25, 0.75, 0.1557], ["Au", "4e", 0.25, 0.5018, 0.6643]], "relaxed_in": "revPBE", "starting_structure": "a calculated one from the Materials Project", "before_relaxation": {"space_group": "Pmmn", "origin_choice": 2, "cell": {"a": 4.835, "b": 6.029, "c": 4.912}, "sites": [["Hf", "2a", 0.25, 0.25, 0.1597], ["Au", "2b", 0.25, 0.75, 0.1541], ["Au", "4e", 0.25, 0.5019, 0.6632]]}}, "values": {"volume_Å3_per_atom": 18.7, "density_g_per_cm3": 17.08, "formation_energy_eV_per_atom": -0.471, "band_gap_eV": 0.0, "magnetic_order": "none"}, "notes_on_the_results": {"notes": ["Relaxed HfAu₃: space group Pmmn, 8 atoms in the primitive cell, 18.70 Å³ per atom, 17.08 g/cm³", "Neighbours: Hf has 12 Au at 2.91 to 3.07 Å [anticuboctahedron]. Au1 has 8 Au (2 at 2.88, 2 at 2.96 and 4 at 3.03 Å) and 4 Hf (2 at 2.91 and 2 at 3.07 Å) [anticuboctahedron]. Au2 has 8 Au at 2.88 to 3.10 Å and 4 Hf (1 at 2.92, 1 at 2.95 and 2 at 3.01 Å) [anticuboctahedron].", "Formation energy: −0.471 eV per atom, from hcp Hf (space group P6_3/mmc) and fcc Au (space group Fm-3m).", "Magnetism: no moments. No lower state came from starting with parallel or opposed spins.", "Band gap (revPBE): none, so it is a metal. The density of states at the Fermi level, averaged over about 0.1 eV, is 0.45 per eV per atom."]}, "run_times": {"this_calculation": ["revPBE single point, 12 runs: from 7 s (8 atoms, 72 k-points, spin-polarised) to 23 s (16 atoms, 108 k-points, spin-polarised, light settings) on 4 vCPUs (AMD EPYC), summing to 2.5 min.", "revPBE single point, 2 runs (16 atoms, spin-polarised, light settings): 14 s (120 k-points) and 14 s (5×5×5 k-mesh) on 16 vCPUs (AMD EPYC).", "revPBE relaxation (8 atoms, 240 k-points, 5 steps): 13 s on 4 vCPUs (AMD EPYC).", "revPBE single point with band energies (8 atoms, 300 k-points, bands at 270 k-points): 19 s on 4 vCPUs (AMD EPYC).", "Together these used 20 vCPU-minutes."]}}